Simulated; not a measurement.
{"formula": "C3H7NO2S", "space_group": "P2_1/c", "property": "Bader charges", "method": {"name": "r²SCAN+rVV10, with Bader's analysis of the density", "program": "our DFT code", "known_error": "In our tests on over 100 crystals, our DFT code's and VASP's mean charges of an element differed by 0.01 e in the median, and by about 0.3 e at most, in perchlorates, where our DFT code's match a calculation with all the electrons."}, "notes": ["Sites are numbered by element in the order of the structure's list, and are given only where an element's atoms differ by 0.05 e or more.", "A Bader charge is not an oxidation state: in a salt it's usually smaller, and in an alloy it also counts how the atoms share the space.", "Our own script averages the atoms' charges, and gives any maximum of the density on a bond between two like atoms of a non-metal or metalloid to those atoms.", "The remaining notes are on the crystal's structure and ground state.", "In a crystal of molecules, the gap in r²SCAN+rVV10 was typically 35 to 45% narrower than by G₀W₀ in our tests."], "structure": {"cell": {"a": 12.453, "b": 4.635, "c": 9.764, "beta": 107.94}, "sites": [["C", "4e", 0.1413, 0.1336, 0.2268], ["C", "4e", 0.1984, 0.5493, 0.8604], ["C", "4e", 0.3096, 0.0965, 0.4391], ["H", "4e", 0.0399, 0.5951, 0.8848], ["H", "4e", 0.1263, 0.1354, 0.5057], ["H", "4e", 0.1438, 0.729, 0.0251], ["H", "4e", 0.2105, 0.732, 0.3272], ["H", "4e", 0.2936, 0.3126, 0.4724], ["H", "4e", 0.3607, 0.1116, 0.3667], ["H", "4e", 0.4698, 0.4058, 0.147], ["O", "4e", 0.0858, 0.153, 0.745], ["O", "4e", 0.1582, 0.0621, 0.1107], ["N", "4e", 0.1225, 0.5609, 0.9513], ["S", "4e", 0.3876, 0.6038, 0.1008]], "relaxed_in": "r²SCAN+rVV10", "starting_structure": "a measured one from the Crystallography Open Database"}, "values": {"mean_charges_e": {"C": 0.67, "H": 0.25, "O": -1.28, "N": -1.19, "S": -0.02}, "charges_of_unlike_sites_e": {"C1": 1.77, "C2": 0.32, "C3": -0.08, "H1": 0.52, "H2": 0.52, "H3": 0.52, "H4": 0.09, "H5": 0.08, "H6": 0.07, "H7": -0.03}, "mean_basin_volumes_Å3": {"C": 6.8, "H": 4.7, "O": 17.1, "N": 12.8, "S": 31.5}}, "ground_state": {"method": "r²SCAN+rVV10", "program": "our DFT code", "energy_above_hull_meV_per_atom": 124, "magnetic_order": "none"}, "run_times": {"this_property": ["Our DFT code, r²SCAN+rVV10 single point with Bader charges (56 atoms, 70 k-points): 35 s on 16 vCPUs (Intel Xeon)."]}}